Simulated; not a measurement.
{"formula": "RbBe2(BO3)F2", "space_group": "R-3c", "property": "lattice thermal conductivity", "of": {"temperature_K": 300}, "method": {"name": "the phonons' Boltzmann equation with three-phonon, four-phonon and isotope scattering, and wave-like tunnelling between branches, on forces from r²SCAN", "program": "The DFT code, phono3py 4.13 and FourPhonon 1.3, with our own scripts for the force constants", "known_error": "In our test of r²SCAN near 300 K on 44 crystals that are bonded in three dimensions, it lay typically 13% above single crystals' measured values and 50% above polycrystals', and one in ten was off by a factor of 2."}, "notes": ["The crystal is taken as perfectly ordered, and any mixing of its elements on one kind of site, as in a solid solution, would usually lower the conductivity, and greatly if their masses differ widely.", "The conductivity is a mean over directions, for the perfect lattice as it is at 0 K, whether or not that survives to this temperature.", "The force constants were fitted to the forces in 78 randomly displaced supercells, with Born charges found by perturbation theory with r²SCAN.", "The strongest bonds set the cubic forces' share, which says little of a loosely held atom.", "The carriers' medians are weighted by the heat that each mode carries, and that of the free path needn't be the product of the other two. These medians follow whichever modes still carry the heat, so more scattering can raise them.", "The carriers' speed along a direction is only its part that way, and the figures that name no direction are of the mean.", "Branches are counted from the lowest at each wavevector.", "The phonons' mesh has 363 wavevectors, and a listed mode's share of the heat is that of all its equivalent wavevectors together. The modes nearest Γ also stand for the longer waves that the mesh misses, so their shares, and those of the lowest frequencies, depend on the mesh. The four-phonon rates are sampled at random, so the lifetime and share of a mode that is scattered mostly that way can be far off.", "Tunnelling between branches is in the conductivity, and is left out of the shares of the heat and of the medians.", "Wavevectors q are in the reciprocal axes of the conventional cell.", "The remaining notes are on the crystal's structure and ground state.", "The gap in r²SCAN is typically 20 to 30% too narrow, by our tests."], "caution": "Some of these results are doubtful; see the notes after them.", "structure": {"cell": {"a": 4.442, "c": 39.535}, "sites": [["Rb", "6b", 0, 0, 0], ["Be", "12c", 0, 0, 0.0976], ["B", "6a", 0, 0, 0.25], ["O", "18e", 0.3087, 0, 0.25], ["F", "12c", 0, 0, 0.1362]], "relaxed_in": "r²SCAN", "starting_structure": "a calculated one from the Open Quantum Materials Database"}, "values": {"conductivity_W_per_m_K": 3.5, "conductivity_by_axis_W_per_m_K": {"a": 4.7, "b": 4.7, "c": 1.2}, "isotopically_pure_conductivity_W_per_m_K": 3.6, "conductivity_in_100_nm_grains_W_per_m_K": 3.3, "conductivity_by_axis_within_one_100_nm_grain_W_per_m_K": {"a": 4.4, "b": 4.4, "c": 0.98}, "frequency_below_which_heat_is_carried_in_100_nm_grains_cm-1": {"50%": 266, "90%": 577}, "percent_of_heat_by_the_lowest_three_branches_in_100_nm_grains": 15, "lattice_thermal_diffusivity_mm2_per_s": 1.7, "isochoric_heat_capacity_MJ_per_m3_K": 2.07, "heat_carriers": {"median_free_path_nm": 4.8, "median_speed_km_per_s": 3.7, "median_lifetime_ps": 1.2, "percent_of_heat_capacity_that_carries_half_the_heat": 6.7}, "heat_carriers_along_the_best_direction": {"median_speed_km_per_s": 3.1, "median_lifetime_ps": 1.2, "percent_of_heat_capacity_that_carries_half_the_heat": 3.9}, "heat_carriers_along_the_worst_direction": {"median_speed_km_per_s": 1.5, "median_lifetime_ps": 6.5, "percent_of_heat_capacity_that_carries_half_the_heat": 0.32}, "frequency_below_which_heat_is_carried_cm-1": {"50%": 265, "90%": 576}, "percent_of_heat_by_frequency_cm-1": {"0 to 100": 28, "100 to 200": 19, "200 to 300": 7, "300 to 400": 12, "400 to 500": 10, "500 to 600": 18, "600 to 700": 4, "over 700": 2}, "percent_of_heat_by_branch": {"1": 7, "2": 5, "3": 5, "4": 2, "5": 3, "6": 2, "7 to 54": 75}, "modes_that_carry_the_most_heat": [{"branch": 3, "at": "q = (0, 0, 1)", "equivalent_wavevectors": 2, "frequency_cm-1": 30, "speed_km_per_s": 3.4, "lifetime_ps": 29, "percent_of_heat": 2.4}, {"branch": 1, "at": "q = (1/11, 0, 0)", "equivalent_wavevectors": 6, "frequency_cm-1": 22, "speed_km_per_s": 2.8, "lifetime_ps": 19, "percent_of_heat": 2.3}, {"branch": 2, "at": "q = (1/11, 0, 0)", "equivalent_wavevectors": 6, "frequency_cm-1": 34, "speed_km_per_s": 2.6, "lifetime_ps": 12, "percent_of_heat": 1.3}, {"branch": 15, "at": "q = (1/11, 1/11, 1)", "equivalent_wavevectors": 12, "frequency_cm-1": 168, "speed_km_per_s": 8.3, "lifetime_ps": 0.8, "percent_of_heat": 1.1}, {"branch": 11, "at": "q = (0, 1/11, 1)", "equivalent_wavevectors": 6, "frequency_cm-1": 113, "speed_km_per_s": 8.9, "lifetime_ps": 1.3, "percent_of_heat": 1.0}, {"branch": 9, "at": "q = (1/11, 1/11, 1)", "equivalent_wavevectors": 12, "frequency_cm-1": 116, "speed_km_per_s": 5.5, "lifetime_ps": 1.5, "percent_of_heat": 0.9}, {"branch": 16, "at": "q = (1/11, 1/11, 1)", "equivalent_wavevectors": 12, "frequency_cm-1": 170, "speed_km_per_s": 8.2, "lifetime_ps": 0.69, "percent_of_heat": 0.9}, {"branch": 12, "at": "q = (0, 1/11, 1)", "equivalent_wavevectors": 6, "frequency_cm-1": 115, "speed_km_per_s": 9.3, "lifetime_ps": 1.0, "percent_of_heat": 0.9}], "heat_capacity_weighted_anharmonic_linewidth_percent_of_frequency": 3.9, "cubic_forces_at_classical_thermal_displacements_percent_of_harmonic": 14, "four_phonon_percent_of_heat_carrying_phonons_scattering": 19, "tunnelling_percent_of_conductivity": 8}, "ground_state": {"method": "r²SCAN", "program": "dft", "energy_above_hull_meV_per_atom": 0, "magnetic_order": "none"}, "notes_on_the_results": {"notes": ["The conductivity would be 25% higher without four-phonon scattering, and 1% lower in the relaxation-time approximation.", "Our own correction for the longest sound waves, which phono3py's mesh samples poorly, gives 4% of the conductivity.", "The grains' walls are taken to scatter every phonon. The conductivity in grains includes 0.30 W/(m K) of tunnelling, which was calculated again with the walls' scattering added to the modes' widths. The values by axis within one grain include tunnelling.", "Tunnelling isn't calculated again for the mean values without four-phonon scattering and with one isotope of each element, but is held at 0.30 W/(m K).", "By the fitted force constants, the lowest optical mode at Γ is 56 cm⁻¹, moving the atoms mostly perpendicular to c, with 71% of its kinetic energy on Rb, 13% on O and 13% on F; and the lowest mode of the waves that double the cell, at q = (0, 0, 3/2), is 33 cm⁻¹, moving the atoms mostly perpendicular to c, with 41% of its kinetic energy on Rb, 28% on O and 16% on F. Under 40 cm⁻¹ the fit can be off by tens of cm⁻¹, and can hide a weak instability. A mode can be low because its atoms are heavy, so these shares needn't show which atom is held most loosely.", "A separate calculation of its harmonic spectrum, by frozen waves, found no imaginary mode at its own wavevectors."]}, "run_times": {"this_property": ["Drawing of randomly displaced supercells: 2 s on 4 vCPUs (Intel Xeon).", "r²SCAN single point, 46 runs: from 4 s (90 atoms, 3 k-points) to 20 s (54 atoms, 16 k-points) on 16 vCPUs, summing to 7.9 min.", "r²SCAN single point, 36 runs: from 13 s (54 atoms, 3 k-points) to 28 s (90 atoms, 2 k-points) on 4 vCPUs (Intel Xeon), summing to 12 min.", "r²SCAN DFPT permittivity and Born charges with their ground state (18 atoms, 49 k-points, further k-points of its own for the field's response): 12 s on 16 vCPUs (Intel Xeon).", "phono3py and FourPhonon, phonon Boltzmann transport with three-phonon scattering and randomly sampled four-phonon processes, after a fit of force constants to given forces (18 atoms, 363 three-phonon q-points): 2.8 min on 16 vCPUs (AMD EPYC).", "Together these used 3.7 vCPU-hours."]}}